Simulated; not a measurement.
{"formula": "Zn3(AsO4)2·4H2O", "space_group": "P-1", "property": "spin–orbit splittings at the band edges", "method": {"name": "r²SCAN with spin–orbit coupling", "program": "dft", "known_error": "In our tests on 11 semiconductors with no atom heavier than tellurium, r²SCAN's split-off energies were typically 5% under the measured ones (in Carrier and Wei, arXiv:cond-mat/0403409), while its gaps are usually too narrow, and its spin splittings have had only one test against measurement (Sakano et al., arXiv:1205.3005)."}, "notes": ["The bands, and so the gap, were made self-consistent with spin–orbit coupling, with no atom moved.", "The crystal has an inversion, which with time reversal keeps every level twofold, so no band's spins are split.", "Coordinates of k are in the reciprocal axes of the conventional cell.", "The remaining notes are on the crystal's structure and ground state.", "The gap in r²SCAN is typically 20 to 30% too narrow, by our tests."], "structure": {"cell": {"a": 5.412, "b": 5.945, "c": 7.604, "alpha": 92.82, "beta": 94.98, "gamma": 90.96}, "sites": [["Zn", "1a", 0, 0, 0], ["Zn", "2i", 0.3133, 0.2407, 0.3979], ["H", "2i", 0.2462, 0.3949, 0.0312], ["H", "2i", 0.2481, 0.7692, 0.7734], ["H", "2i", 0.264, 0.3005, 0.8342], ["H", "2i", 0.3972, 0.7716, 0.9605], ["As", "2i", 0.164, 0.7391, 0.3696], ["O", "2i", 0.1395, 0.3052, 0.6065], ["O", "2i", 0.1894, 0.9732, 0.2486], ["O", "2i", 0.2291, 0.7617, 0.901], ["O", "2i", 0.2778, 0.5147, 0.2622], ["O", "2i", 0.2747, 0.2587, 0.9583], ["O", "2i", 0.33, 0.8031, 0.5645]], "relaxed_in": "r²SCAN", "starting_structure": "a calculated one from the Materials Project"}, "values": {"r²SCAN_gap_without_the_coupling_eV": 3.82, "r²SCAN_gap_with_the_coupling_eV": 3.82, "valence_top_at": "near k = (0.25, 0.17, −0.04)", "conduction_bottom_at": "Γ", "valence_spin_splitting_meV": 0, "valence_spin_splitting_coefficient_α_eV_Å": 0, "conduction_spin_splitting_meV": 0, "conduction_spin_splitting_coefficient_α_eV_Å": 0}, "ground_state": {"method": "r²SCAN", "program": "dft", "energy_above_hull_meV_per_atom": 0, "magnetic_order": "none"}, "notes_on_the_results": {"notes": ["Without the coupling, neither edge is a threefold level that lies clear of the other bands, so no split-off energy is given."]}, "run_times": {"this_property": ["r²SCAN+SOC single point with band energies (25 atoms, 40 k-points, with a search for the band edges over many further k-points): 14 s on 16 vCPUs (AMD EPYC)."]}}